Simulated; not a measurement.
{"formula": "FeCr2O4", "space_group": "I4_1/amd", "property": "band gap", "method": {"name": "HSE06, without phonons or spin–orbit coupling", "program": "dft", "known_error": "In our tests on 44 magnetic insulators of 3d metals, HSE06 missed the measured gap, mostly an edge of absorption, by 0.7 eV on average, and was usually too wide."}, "notes": ["HSE06's band edges were sought on its k-mesh, at points where the ground state's bands lie at or near their edges, and where its own levels pointed to a narrower gap. So a place that symmetry doesn't fix is usually taken from those bands, and is only rough.", "Excitations within a partly filled d shell can absorb light far below this gap.", "Coordinates of k are in the reciprocal axes of the conventional cell.", "The remaining notes are on the crystal's structure and ground state.", "r²SCAN+U can choose the wrong magnetic order, or give one to a crystal that really has none.", "With a U, an order of the d orbitals can distort a crystal far more than it really does."], "caution": "The crystal's structure or ground state is in some doubt; see the notes after the results.", "structure": {"origin_choice": 2, "cell": {"a": 5.895, "c": 8.522}, "sites": [["Fe", "4a", 0, 0.75, 0.125], ["Cr", "8d", 0, 0, 0.5], ["O", "16h", 0, 0.0228, 0.2658]], "relaxed_in": "r²SCAN+U (U = 2.5 eV on Fe and 1 eV on Cr)", "starting_structure": "a measured one from the Crystallography Open Database"}, "values": {"band_gap_eV": 2.72, "gap_type": "direct", "valence_top_at": "near k = (0.48, 0.46, 0.02)", "conduction_bottom_at": "near k = (0.48, 0.46, 0.02)", "least_direct_gap_eV": 2.72, "sizes_of_the_largest_moments_within_atomic_spheres_μB": {"Fe": 3.33, "Cr": 2.47}}, "measured": ["Measured on FeCr2O4 (Fddd): band gap 2.5 eV (single crystal, 10 K, optical conductivity onset from reflectivity)."], "ground_state": {"method": "r²SCAN+U", "program": "dft", "energy_above_hull_meV_per_atom": 0, "band_gap_eV": 1.97, "magnetic_order": "ferrimagnetic"}, "notes_on_the_results": {"notes": ["Both edges belong to the majority spin.", "The valence bands are as high at a point near k = (0.63, 0, 0), to within 0.01 eV.", "The remaining notes are on the crystal's structure and ground state.", "The crystal's relaxation began in space group Fd-3m with 14 atoms in the primitive cell, and didn't keep that symmetry.", "Learned potentials relaxed some other structures of this formula and put them higher, and DFT didn't calculate them, so one may still be lower.", "The lowest calculated mixture of competing phases rests on the fitted energy of Fe, with which that metal's compounds are usually off by 0.1 eV for each of its atoms, and seldom by over 0.3. Alloys and other metal-rich compounds of Fe are left out in r²SCAN+U, and one of them might lower the mixture."]}, "run_times": {"this_property": ["HSE06 single point with band energies (14 atoms, 75 k-points, bands at 6 k-points, spin-polarised): 2.6 min on 16 vCPUs (AMD EPYC)."]}}